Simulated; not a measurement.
{"material": "amorphous Hf₀.₅Ti₀.₅O₁.₇₁N₀.₁₉ on 4H-SiC", "family": "amorphous insulators on GaN and silicon carbide", "design": {"channel": "4H-SiC", "host": "Hf", "guest": "Ti", "share": 0.5, "nitrogen": 0.1}, "what": "band alignment of amorphous Hf₀.₅Ti₀.₅O₁.₇₁N₀.₁₉ on 4H-SiC(0001)", "method": "The line-up is the mean of 10 stacks in r²SCAN, and the insulator's edges are the median of 6 vibrating cells in dielectric-dependent PBE0. All were quenched with the learned potential PET-MAD. The channel's edges are HSE06's, with spin–orbit coupling. The code is our DFT code, but for the channel's lattice and spin–orbit shift and the permittivity, which are VASP's. The interfaces are abrupt, with no interlayer. A stack has a gap if r²SCAN gives it over 0.3 eV at its one k-point. The others are averaged in, and the barriers are unsound if they are the majority. The optical permittivity is from r²SCAN in VASP.", "check_against_measurements": {"summary": "Barriers for holes were compared with 18 photoemission values from three groups, mostly of simple oxides on GaN. A change of insulator within one group's values was 0.63 eV off, against 1.03 eV for predicting no change, but among the metal oxides alone it was hardly better than predicting no change. Barriers for electrons failed the same check (1.6 eV off, no better than no change), and oxynitrides, the interface's own dipole and the other properties are unchecked.", "properties": {"barrier for holes": {"bar": "missed, with an error in a change of 0.63 eV, where 0.5 was allowed and predicting no change gives 1.03", "least_change_taken_as_resolved": "0.65 eV"}}, "failed": {"barrier for electrons": "an error in a change of 1.63 eV, against a bar of 0.50 and 1.60 for predicting no change"}}, "known_limit": "Against 12 measured cases on GaN and SiC, ten of this method's conduction edges were within about 0.8 eV, as often high as low. MgO's was about 3 eV too low, and that of an oxide of Al and Ti 1.5 eV too high. So a change in the barrier for electrons between insulators was no better than predicting none.", "caveats": ["By our own rule, a cell is partly crystallised if its cations' strongest Bragg peak is over half a perfect crystal's. Glassy ones have 0.15 to 0.4 of it, and some lie between.", "The hybrid's gaps of these glasses can miss those of real films by about 2 eV either way. Silica's is 9.9 eV against a measured 8.9 (Afanas'ev and Stesmans, 2000), and MgO's barriers on GaN are 2.3 eV for holes and 0.1 for electrons, against a measured 1.2 and 2.8 (Supardan and colleagues, 2019)."], "against_photoemission": "This very pair wasn't compared. In the check's Al₂Hf₂O₇ on 4H-SiC, the insulator's conduction edge over the channel's valence edge is 0.24 eV below one group's measured value, and the barrier for holes is 1.01 eV above one group's measured value. In the check's HfO₂ on 4H-SiC, the insulator's conduction edge over the channel's valence edge is 0.23 eV above one group's measured value, and the barrier for holes is 0.57 eV above one group's measured value. Nitrogen moves the valence edge, and this design may miss by another amount.", "percent_of_stacks_with_a_gap": 100.0, "channel_gap_ev": 3.137, "values": {"electron_barrier_ev": -0.273, "hole_barrier_ev": 1.441, "insulator_gap_ev": 4.306, "density_g_cm3": 6.417, "optical_permittivity": 4.848}, "standard_errors_of_sampling": {"electron_barrier_ev": 0.1, "hole_barrier_ev": 0.106, "insulator_gap_ev": 0.124, "density_g_cm3": 0.095, "optical_permittivity": 0.081}, "partly_crystallised_but_counted_with_the_rest": {"stacks": "0 of 10", "cells_of_the_glass": "0 of 6"}, "definitions": "The barrier for holes is the channel's valence edge less the insulator's, and that for electrons is the insulator's conduction edge less the channel's. By our own rule, the glass's valence edge passes over one filled level for every 20 anions, which in oxides usually puts it 0.2 to 0.7 eV under the highest, and with nitrogen can put it further. Its conduction edge passes over up to as many empty levels that are spread over fewer than ten atoms.", "run_times": ["r²SCAN and HSE06 on the channel's crystal in our DFT code (8 atoms): 8 s on 16 vCPUs (Intel Xeon).", "melt, quench and vibrations of the glass with PET-MAD, 6 runs (99 atoms): 1,106 to 1,254 s each on 4 vCPUs (Intel Xeon).", "r²SCAN relaxation of the glass in our DFT code, 6 runs (99 atoms): 275 to 883 s each on 16 vCPUs (AMD EPYC, Intel Xeon).", "levels of the glass in our DFT code, once with HSE06 and twice with dielectric-dependent PBE0, 6 runs (99 atoms): 352 to 771 s each on 16 vCPUs (AMD EPYC).", "melt and quench of the insulator on the channel with PET-MAD, 10 runs (278 atoms): 705 to 2,109 s each on 16 vCPUs (AMD EPYC, Intel Xeon).", "r²SCAN relaxation of the stack in our DFT code, 10 runs (374 atoms): 266 to 608 s each on 16 vCPUs (AMD EPYC)."]}